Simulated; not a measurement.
{"film": "amorphous Ga–Zn oxide (Ga:Zn = 1:5)", "defect": "one added H", "series": "Added H atoms in amorphous Ga–Zn oxide (Ga:Zn = 1:5), from site to site", "method": "Plane-wave PAW DFT in our DFT code, at the one k-point (¼, ¼, ¼) and at the film's own fixed lattice. r²SCAN found the structures, with the middle of a smooth cutoff at 330 eV in the searches and then at 540 eV. HSE06, DD-PBE0 and HISS are single points at those structures, at 510 eV. DD-PBE0 has 1/ε∞ = 0.288 of exact exchange, by the film's calculated ε∞, and HISS is a double range-separated hybrid. An even number of electrons was relaxed without spin, and then tested for a lower magnetic state in r²SCAN, but in the hybrids only at saddles with a narrow gap. \"HSE06, relaxed\" is no single point, but has each structure converged again in HSE06. At each charge DFT relaxed starting structures about the site, and for a full shell that stayed there a learned potential proposed more. The lowest form at the site was taken, which needn't be the lowest in the cell. Where hops were searched, it then settled, step by step, into any lower minimum that it reaches with its electrons kept, either over less than 0.2 eV or, if that minimum is no hop away, by a way no higher than its lowest hop. Values are for the settled form unless they say otherwise. H was searched throughout one sphere, of radius 3.5 Å about an O, so its forms lie at different places. At +1 it's a hydroxyl. At −1 it was searched as H⁻ on metal, and separately as a hydroxyl beside two electrons that metals trap within 4.2 Å of the H, and a level takes the lower of those in each method unless it says otherwise. That second search mostly began by drawing two metals together as the O between them made way. It had no learned potential, hops or settling, so how fast its form arises is unknown, and charge 0 wasn't started from it. A hop moves an O or H by over 1.5 Å to another site, or changes what an H is bonded to. It keeps any trapped electrons at every minimum and saddle on its way, and in r²SCAN has a barrier back of at least 0.15 eV. Its barrier is r²SCAN's highest saddle over the start, with no zero-point energy or correction for images. Where it has several, those within 0.1 eV of that one were tested too, and some lower ones, as where its prefactor is large. Its rate adds the waiting time over any of them that lengthens the wait by a quarter or more in some method. An untested one may still be the slowest. A rate is along that one way, and counts no time in any minimum but the start. A hop's end may fall further. A single hop may be undone, so these aren't the activation energies of diffusion. Climbing-image nudged elastic bands (NEBs) ran towards the likeliest neighbouring minima. A saddle was sought at each hump, and any that converged was relaxed down both sides, until saddles, or NEBs with no hump, joined the two ends, or a few rounds had run. The lowest hops found are given, with each sort of end in turn. Rates are from harmonic transition-state theory with quantum modes and no thermal expansion, times Skodje and Truhlar's tunnelling factor for a parabolic barrier. A prefactor is one saddle's rate divided by exp(−barrier/kT), so it includes the zero-point energy, which the barrier leaves out. Every method's rate has r²SCAN's prefactor, in which any other mode within 15 cm⁻¹ of zero counts as 15. The modes are the whole cell's, at the lower cutoff. Structures and charges are r²SCAN's. In, Ga and Zn count as bonded to O within 2.65, 2.35 and 2.5 Å, and to H within 2.45, 2.2 and 2.25. A bond to O is broken or made if it passes that by 0.15 Å on both sides. Coordinates are in Å from the O, the vacant site, the H or the middle of two H.", "film's_making": "The film is modelled by 7 cubic, periodic and stoichiometric cells of 150 atoms, with no surface and no hydrogen of their own. A learned potential cooled each from a melt, at 30 K/ps from 1,900 to 700 K, at no pressure. Most compositions were cooled more slowly, but those like this one then tend to crystallise. 1 more of this film's cells was dropped for beginning to crystallise. r²SCAN relaxed the cells to zero pressure, though a cube keeps a shear stress of about 1 GPa, and aged them: it put a vacancy (neutral, and +2) or a proton at each O, or a hydride beside each metal atom, relaxed, undid that and relaxed again, and kept any form that was over 0.04 eV lower with no O–O or metal–metal bond. A wider search can still find lower ones. A sputtered or ALD film isn't made so, and its structure may differ.", "known_errors": "At 34 sites r²SCAN's search was repeated with twice the effort and another seed. Of their 50 lowest barriers, 37 stayed within 0.05 eV. The rest moved by a median of 24%, and three several-fold, mostly as the defect began in another form. At the full cutoff and with opposite finite differences, 12 hops' r²SCAN prefactors moved by 0.08 of a decade (root mean square; 20%), but the harmonic approximation itself wasn't tested. Converged again in cells eight times as large, in r²SCAN at the lower cutoff, 61 barriers moved by 0.10 eV (root mean square; 12% of their mean), and most where the defect rearranges the film widely. Nine more had saddles whose filled level lay over r²SCAN's conduction edge or within 0.3 eV of it, and at least four of those ionised. Even with their electrons kept at the defect, the nine fell by 25% on average (17% in HSE06 at those structures), and two by over 75%. At the same structures, 31 r²SCAN barriers differed in VASP by 0.05 eV (root mean square; 6%). Against the RPA at the same structures, 36 barriers of defects with H were on average 12% lower in r²SCAN, and 7 to 8% in HSE06 and DD-PBE0, while HISS's scattered by 12%. For 24 of bare vacancies, the root mean square difference was 5% in HSE06 and DD-PBE0, 10% in r²SCAN and 14% in HISS. ", "lab_check": "We found no measurement of single hops in a film, or of H⁻'s, so only H⁺'s long-range diffusion was tested. For H⁺ in crystalline In₂O₃, HSE06's diffusivity at 450 °C was 6 times the measured one, within our bar of 30 times, but its activation energy was 44% (0.21 eV) too high, which misses our bar of 25%. In amorphous InGaZnO₄, HSE06's diffusivity (a geometric mean of eight cells) was off from four measured ones by a factor of 12 (from the logarithms' root mean square), within the bar of 30, being about 12 times too low at 100 °C and 19 times too high at 400. Its activation energy was 54% (0.44 eV) over the slope through those four, which misses the bar of 25%, and the other methods' were 46 to 68% over. The search was widened after the first comparison, in which HSE06 had a factor of 14 and 61%. The four are from one study, by way of a later paper's figure, of films rich in H whose ratio we took to be 1:1:1, and don't lie on one line: deuterium's slope up to 200 °C is 0.89 eV, and H's from 300 °C is 1.29. In crystalline ZnO, where we set no bar as measured slopes disagree, HSE06's diffusivity at 300 °C was about 85 times two measured ones, which traps may lower. Models of films' anneals and transistors' drift that were built on like calculations have missed their tests against measurements.", "cell": {"atoms": "Ga12 Zn60 O78", "side_Å": 12.46, "film's_density_g/cm³": 5.27}, "site": "cell 4, site 96, an O that was chosen at random, apart from its cell's others", "charges": [{"charge": "+1", "start": {"hydrogen_is": "a hydroxyl", "hydrogen": [{"nearest_O_Å": 0.987, "next_O_Å": 1.84, "between_those_O_Å": 2.83, "nearest_O's_metals": "Zn at 1.97 Å (4 O), Zn at 2.04 Å (4 O), Zn at 2.12 Å (5 O)", "Bader_charge_e": 0.6}]}, "search": "21 relaxations at neighbouring places, 31 NEBs and 40 saddles", "hops": [{"hop": "the proton moves to another O", "saddles_on_the_way": 1, "at_the_highest": "a rearrangement on the way", "H_moves_Å": [2.33], "film's_change": {"furthest_move": "Zn by 1.07 Å", "move_over_0.5_Å": "3 Zn", "bonds_broken": "2 Zn–O", "bonds_made": "3 Zn–O"}, "saddle": {"its_unstable_mode_moves_most": "H", "hydrogen": [{"nearest_O_Å": 0.976, "next_O_Å": 2.06, "between_those_O_Å": 2.84, "nearest_O's_metals": "Zn at 1.93 Å (4 O), Zn at 2.01 Å (4 O), Zn at 2.25 Å (4 O)", "Bader_charge_e": 0.6}], "atoms_within_3.5_Å_of_the_moving_H_xyz": "H 0.00 0.00 0.00; O -0.71 0.66 -0.11; O 0.08 -2.06 0.09; Zn -2.14 -0.74 -0.16; Zn -0.55 1.89 -1.59; Zn 1.87 -1.95 0.87; Zn -1.90 1.26 1.71; Zn 0.89 1.31 2.47; O 2.09 -0.20 2.18; Zn 0.55 -2.40 -1.76; O 0.45 -0.73 -3.01; O 1.24 2.66 1.18; O -0.78 0.43 3.08; O -2.28 -1.70 1.51; O -2.29 -1.43 -1.97; O 2.44 -2.05 -1.11; O 3.21 1.08 -0.30", "imaginary_wavenumber_cm⁻¹": 58}, "end": {"hydrogen_is": "a hydroxyl", "hydrogen": [{"nearest_O_Å": 0.987, "next_O_Å": 1.82, "between_those_O_Å": 2.71, "nearest_O's_metals": "Zn at 1.95 Å (4 O), Zn at 1.95 Å (4 O), Zn at 2.24 Å (4 O)", "Bader_charge_e": 0.61}]}, "end_over_the_start_eV": {"r²SCAN": 0.02, "HSE06": 0.03, "DD-PBE0": 0.06, "HISS": 0.15, "HSE06, relaxed": 0.03}, "barrier_eV": {"r²SCAN": 0.31, "HSE06": 0.34, "DD-PBE0": 0.38, "HISS": 0.48, "HSE06, relaxed": 0.35}, "barrier's_range_across_methods": {"eV": 0.17, "percent_of_their_mean": 45}, "zero-point_change_eV": -0.05, "rates": {"100 °C": {"prefactor_THz": 27.0, "log10_of_the_rate_per_second": {"r²SCAN": 9.3, "HSE06": 8.8, "DD-PBE0": 8.3, "HISS": 7.0, "HSE06, relaxed": 8.7}, "range_in_decades": 2.3, "H's_rate_over_D's": 1.0}, "250 °C": {"prefactor_THz": 22.0, "log10_of_the_rate_per_second": {"r²SCAN": 10.4, "HSE06": 10.0, "DD-PBE0": 9.7, "HISS": 8.8, "HSE06, relaxed": 10.0}, "range_in_decades": 1.6, "H's_rate_over_D's": 1.0}, "400 °C": {"prefactor_THz": 20.0, "log10_of_the_rate_per_second": {"r²SCAN": 11.0, "HSE06": 10.7, "DD-PBE0": 10.4, "HISS": 9.7, "HSE06, relaxed": 10.7}, "range_in_decades": 1.3, "H's_rate_over_D's": 1.0}}}, {"hop": "the proton moves to another O", "saddles_on_the_way": 3, "at_the_highest": "H turns on its O", "H_moves_Å": [3.31], "film's_change": {"furthest_move": "Zn by 1.23 Å", "move_over_0.5_Å": "1 Zn and 2 O", "bonds_broken": "3 Zn–O", "bonds_made": "1 Zn–O"}, "saddle": {"its_unstable_mode_moves_most": "H", "hydrogen": [{"nearest_O_Å": 0.967, "next_O_Å": 2.49, "between_those_O_Å": 3.33, "nearest_O's_metals": "Zn at 1.97 Å (4 O), Zn at 1.99 Å (4 O), Zn at 2.35 Å (4 O)", "Bader_charge_e": 0.55}], "atoms_within_3.5_Å_of_the_moving_H_xyz": "H 0.00 0.00 0.00; O -0.66 0.49 -0.50; Zn 1.85 1.14 0.40; Zn -2.23 -0.32 0.36; Zn -0.02 0.58 -2.39; O 1.50 0.01 1.99; O 1.79 1.00 -1.55; O -1.64 -1.08 2.08; Zn -0.05 -0.69 3.10; Zn -2.24 2.22 -0.72; O -2.85 1.42 0.96; O -1.02 -0.99 -3.02; O -2.80 -2.03 -0.28", "imaginary_wavenumber_cm⁻¹": 168}, "end": {"hydrogen_is": "a hydroxyl", "hydrogen": [{"nearest_O_Å": 0.983, "next_O_Å": 1.96, "between_those_O_Å": 2.91, "nearest_O's_metals": "Ga at 1.86 Å (4 O), Zn at 1.98 Å (4 O)", "Bader_charge_e": 0.62}]}, "end_over_the_start_eV": {"r²SCAN": 0.19, "HSE06": 0.2, "DD-PBE0": 0.19, "HISS": 0.12, "HSE06, relaxed": 0.2}, "barrier_eV": {"r²SCAN": 0.62, "HSE06": 0.64, "DD-PBE0": 0.63, "HISS": 0.59, "HSE06, relaxed": 0.64}, "barrier's_range_across_methods": {"eV": 0.05, "percent_of_their_mean": 8}, "zero-point_change_eV": -0.01, "other_saddles_that_slow_it": [{"over_r²SCAN's_highest_eV": {"r²SCAN": -0.07, "HSE06": -0.04, "DD-PBE0": -0.01, "HISS": 0.08}, "imaginary_wavenumber_cm⁻¹": 96, "zero-point_change_eV": -0.03, "prefactor_THz": {"100 °C": 76.0, "250 °C": 75.0, "400 °C": 77.0}}], "rates": {"100 °C": {"prefactor_THz": 47.0, "log10_of_the_rate_per_second": {"r²SCAN": 5.3, "HSE06": 5.0, "DD-PBE0": 5.0, "HISS": 4.8, "HSE06, relaxed": 5.0}, "range_in_decades": 0.5, "H's_rate_over_D's": 1.2}, "250 °C": {"prefactor_THz": 50.0, "log10_of_the_rate_per_second": {"r²SCAN": 7.7, "HSE06": 7.4, "DD-PBE0": 7.5, "HISS": 7.3, "HSE06, relaxed": 7.4}, "range_in_decades": 0.3, "H's_rate_over_D's": 1.1}, "400 °C": {"prefactor_THz": 53.0, "log10_of_the_rate_per_second": {"r²SCAN": 9.0, "HSE06": 8.8, "DD-PBE0": 8.8, "HISS": 8.8, "HSE06, relaxed": 8.8}, "range_in_decades": 0.3, "H's_rate_over_D's": 1.1}}, "notes": ["Its rates, and H's over D's (in r²SCAN), count the other saddle given too, while the barrier and the prefactor beside them are those of r²SCAN's highest alone. A height over it is from single points at both saddles, as the search left them, with spin tested only at a narrow gap. Relaxed HSE06 takes HSE06's."]}, {"hop": "the proton moves to another O", "saddles_on_the_way": 3, "at_the_highest": "a rearrangement on the way", "H_moves_Å": [2.67], "film's_change": {"furthest_move": "Zn by 1.02 Å", "move_over_0.5_Å": "4 Zn and 1 O", "bonds_broken": "4 Zn–O", "bonds_made": "2 Zn–O"}, "saddle": {"its_unstable_mode_moves_most": "H", "hydrogen": [{"nearest_O_Å": 0.99, "next_O_Å": 1.66, "between_those_O_Å": 2.56, "nearest_O's_metals": "Zn at 2.01 Å (5 O), Zn at 2.04 Å (4 O), Zn at 2.12 Å (4 O)", "Bader_charge_e": 0.6}], "atoms_within_3.5_Å_of_the_moving_H_xyz": "H 0.00 0.00 0.00; O 0.99 0.07 0.05; O -1.44 -0.31 0.77; Zn 0.68 0.03 2.03; Zn -1.81 -0.48 -1.13; Zn 1.85 -1.65 -0.62; Zn 1.63 1.95 -0.70; O -1.20 1.22 -2.07; Zn -2.97 1.09 0.78; O 1.99 -1.10 -2.49", "imaginary_wavenumber_cm⁻¹": 67}, "end": {"hydrogen_is": "a hydroxyl", "hydrogen": [{"nearest_O_Å": 0.971, "next_O_Å": 2.17, "between_those_O_Å": 3.09, "nearest_O's_metals": "Zn at 2.06 Å (4 O), Zn at 2.08 Å (4 O), Zn at 2.14 Å (4 O)", "Bader_charge_e": 0.56}]}, "end_over_the_start_eV": {"r²SCAN": 0.52, "HSE06": 0.51, "DD-PBE0": 0.49, "HISS": 0.4, "HSE06, relaxed": 0.51}, "barrier_eV": {"r²SCAN": 0.69, "HSE06": 0.65, "DD-PBE0": 0.64, "HISS": 0.58, "HSE06, relaxed": 0.65}, "barrier's_range_across_methods": {"eV": 0.11, "percent_of_their_mean": 17}, "zero-point_change_eV": 0.03, "other_saddles_that_slow_it": [{"over_r²SCAN's_highest_eV": {"r²SCAN": -0.03, "HSE06": -0.04, "DD-PBE0": -0.05, "HISS": -0.11}, "imaginary_wavenumber_cm⁻¹": 68, "zero-point_change_eV": 0.04, "prefactor_THz": {"100 °C": 3.2, "250 °C": 4.0, "400 °C": 4.4}}], "rates": {"100 °C": {"prefactor_THz": 2.1, "log10_of_the_rate_per_second": {"r²SCAN": 2.9, "HSE06": 3.4, "DD-PBE0": 3.7, "HISS": 4.5, "HSE06, relaxed": 3.4}, "range_in_decades": 1.6, "H's_rate_over_D's": 1.1}, "250 °C": {"prefactor_THz": 2.4, "log10_of_the_rate_per_second": {"r²SCAN": 5.6, "HSE06": 6.0, "DD-PBE0": 6.2, "HISS": 6.8, "HSE06, relaxed": 6.0}, "range_in_decades": 1.2, "H's_rate_over_D's": 1.1}, "400 °C": {"prefactor_THz": 2.5, "log10_of_the_rate_per_second": {"r²SCAN": 7.1, "HSE06": 7.4, "DD-PBE0": 7.6, "HISS": 8.0, "HSE06, relaxed": 7.4}, "range_in_decades": 0.9, "H's_rate_over_D's": 1.1}}, "notes": ["Its rates, and H's over D's (in r²SCAN), count the other saddle given too, while the barrier and the prefactor beside them are those of r²SCAN's highest alone. A height over it is from single points at both saddles, as the search left them, with spin tested only at a narrow gap. Relaxed HSE06 takes HSE06's."]}]}, {"charge": "−1", "start": {"hydrogen_is": "H on metal", "hydrogen": [{"nearest_O_Å": 2.482, "its_metals": "Zn at 1.54 Å (3 O), Zn at 2.02 Å (4 O)", "Bader_charge_e": -0.4}]}, "search": "22 relaxations at neighbouring places, 17 NEBs and 16 saddles", "ionising": "It can give electrons to the conduction band, as it becomes a hydroxyl. In r²SCAN the lowest such way found has its top 1.17 eV over the start. That is only an upper bound, and has no rate, since the band lies well over its true edge at this k-point.", "hops": [{"hop": "H moves among the metals", "saddles_on_the_way": 1, "at_the_highest": "a rearrangement on the way", "H_moves_Å": [1.87], "film's_change": {"furthest_move": "O by 1.99 Å", "move_over_0.5_Å": "3 O and 1 Zn", "bonds_broken": "1 Ga–O and 3 Zn–O", "bonds_made": "5 Zn–O"}, "saddle": {"its_unstable_mode_moves_most": "O", "hydrogen": [{"nearest_O_Å": 2.379, "its_metals": "Zn at 1.66 Å (3 O), Zn at 1.70 Å (3 O)", "Bader_charge_e": -0.44}], "moving_O's_metals": "Zn at 1.92 Å (4 O), Zn at 1.93 Å (4 O), Zn at 1.95 Å (3 O)", "atoms_within_3.5_Å_of_the_moving_O_xyz": "O 0.00 0.00 0.00; Zn 1.64 -0.44 -0.91; Zn -0.29 1.87 0.39; Zn -1.10 -1.21 1.07; H -1.56 -1.88 -0.38; O 2.61 0.72 0.46; Zn -1.65 -1.20 -1.93; Zn 1.93 -0.19 2.13; O -2.02 0.32 2.07; O 0.00 2.78 -1.35; O 0.20 2.26 2.21; O 1.66 0.38 -2.77; O 1.91 -2.42 -1.20; O -2.42 2.29 0.04; Zn -1.98 1.97 -1.88; Ga -0.68 0.95 3.18; Zn 1.63 2.15 -2.11", "imaginary_wavenumber_cm⁻¹": 77}, "end": {"hydrogen_is": "H on metal", "hydrogen": [{"nearest_O_Å": 2.487, "its_metals": "Zn at 1.66 Å (3 O), Zn at 1.69 Å (3 O)", "Bader_charge_e": -0.44}]}, "end_over_the_start_eV": {"r²SCAN": 0.54, "HSE06": 0.55, "DD-PBE0": 0.55, "HISS": 0.57, "HSE06, relaxed": 0.55}, "barrier_eV": {"r²SCAN": 0.71, "HSE06": 0.7, "DD-PBE0": 0.71, "HISS": 0.73, "HSE06, relaxed": 0.71}, "barrier's_range_across_methods": {"eV": 0.03, "percent_of_their_mean": 4}, "zero-point_change_eV": 0.0, "rates": {"100 °C": {"prefactor_THz": 6.2, "log10_of_the_rate_per_second": {"r²SCAN": 3.2, "HSE06": 3.3, "DD-PBE0": 3.2, "HISS": 2.9, "HSE06, relaxed": 3.3}, "range_in_decades": 0.4, "H's_rate_over_D's": 1.0}, "250 °C": {"prefactor_THz": 6.4, "log10_of_the_rate_per_second": {"r²SCAN": 6.0, "HSE06": 6.0, "DD-PBE0": 5.9, "HISS": 5.7, "HSE06, relaxed": 6.0}, "range_in_decades": 0.3, "H's_rate_over_D's": 1.0}, "400 °C": {"prefactor_THz": 6.4, "log10_of_the_rate_per_second": {"r²SCAN": 7.5, "HSE06": 7.5, "DD-PBE0": 7.5, "HISS": 7.3, "HSE06, relaxed": 7.5}, "range_in_decades": 0.2, "H's_rate_over_D's": 1.0}}}, {"hop": "from H on metal to a hydroxyl", "saddles_on_the_way": 1, "H_moves_Å": [1.25], "film's_change": {"furthest_move": "O by 0.53 Å", "move_over_0.5_Å": "1 O", "bonds_broken": "1 Zn–O"}, "saddle": {"its_unstable_mode_moves_most": "H", "hydrogen": [{"nearest_O_Å": 1.351, "next_O_Å": 2.79, "between_those_O_Å": 3.49, "nearest_O's_metals": "Zn at 1.98 Å (4 O), Zn at 2.03 Å (4 O), Zn at 2.03 Å (4 O)", "its_metals": "Zn at 1.66 Å (3 O)", "Bader_charge_e": 0.05}], "atoms_within_3.5_Å_of_the_moving_H_xyz": "H 0.00 0.00 0.00; O 0.00 0.88 -1.03; Zn -0.49 -0.74 1.40; Zn 1.93 0.27 -1.23; Zn -1.18 -0.19 -2.20; Zn -0.02 2.54 0.14; O -1.71 0.91 2.01; Zn 2.19 0.40 2.00; O 2.74 1.34 0.25; O 2.23 -1.70 -1.36; O -2.39 -1.58 -1.57; O 0.70 0.10 3.32; O 0.57 2.71 1.97; Ga -0.36 1.57 3.07; Ga 0.82 -2.48 -2.29; O -0.04 -3.36 -0.89; Ga -2.96 1.61 0.90; O -1.23 -1.87 2.68", "imaginary_wavenumber_cm⁻¹": 1033}, "end": {"hydrogen_is": "a hydroxyl", "hydrogen": [{"nearest_O_Å": 0.997, "next_O_Å": 2.56, "between_those_O_Å": 3.17, "nearest_O's_metals": "Zn at 2.07 Å (4 O), Zn at 2.11 Å (4 O), Zn at 2.15 Å (4 O)", "Bader_charge_e": 0.44}], "trapped_electrons": {"of_the_highest_filled_level": "Zn with 3 O has 15% (and gains 0.46 e)"}}, "end_over_the_start_eV": {"r²SCAN": 0.62, "HSE06": 0.77, "DD-PBE0": 0.94, "HISS": 1.18, "HSE06, relaxed": 0.72}, "barrier_eV": {"r²SCAN": 0.93, "HSE06": 1.04, "DD-PBE0": 1.11, "HISS": 1.24, "HSE06, relaxed": 1.04}, "barrier's_range_across_methods": {"eV": 0.31, "percent_of_their_mean": 29}, "zero-point_change_eV": -0.07, "rates": {"100 °C": {"prefactor_THz": 460.0, "log10_of_the_rate_per_second": {"HSE06": 0.6, "DD-PBE0": -0.3, "HISS": -2.0, "HSE06, relaxed": 0.6}, "range_in_decades": 2.7, "H's_rate_over_D's": 2.9}, "250 °C": {"prefactor_THz": 210.0, "log10_of_the_rate_per_second": {"HSE06": 4.3, "DD-PBE0": 3.6, "HISS": 2.4, "HSE06, relaxed": 4.3}, "range_in_decades": 1.9, "H's_rate_over_D's": 2.0}, "400 °C": {"prefactor_THz": 150.0, "log10_of_the_rate_per_second": {"HSE06": 6.4, "DD-PBE0": 5.9, "HISS": 4.9, "HSE06, relaxed": 6.4}, "range_in_decades": 1.5, "H's_rate_over_D's": 1.7}}, "notes": ["At the saddle, in r²SCAN, the highest filled level lies over the conduction edge or within 0.3 eV of it, so in a larger cell the band may take its electrons.", "At the end, in r²SCAN, HSE06, HISS and relaxed HSE06, the highest filled level lies over the conduction edge or within 0.3 eV of it, so in a larger cell the band may take its electrons."]}]}], "note_on_the_runs": "A run of rough relaxations has up to four, with the time of all and the steps of the longest.", "run_times": ["rough r²SCAN relaxations of a search, in our DFT code, 12 runs (151 atoms): 101 to 1,063 s each on 4 vCPUs (AMD EPYC, Intel Xeon).", "rough r²SCAN bands, with their saddles and descents, in our DFT code, 31 runs (151 atoms): 110 to 3,064 s each on 8 vCPUs (AMD EPYC, Intel Xeon).", "rough r²SCAN bands, with their saddles and descents, in our DFT code, 17 runs (151 atoms): 213 to 3,361 s each on 4 vCPUs (AMD EPYC, Intel Xeon).", "r²SCAN saddle search and single point, in our DFT code, 6 runs (151 atoms): 194 to 969 s each on 8 vCPUs (AMD EPYC, Intel Xeon).", "single points in HSE06, DD-PBE0, HISS, with the search for lower states, in our DFT code, 10 runs (151 atoms): 38 to 108 s each on one H100.", "HSE06 saddle search and single point, in our DFT code, 5 runs (151 atoms): 23 to 35 s each on one H100.", "r²SCAN relaxation and single point, in our DFT code, 5 runs (151 atoms): 457 to 1,630 s each on 8 vCPUs (Intel Xeon).", "HSE06 relaxation and single point, in our DFT code, 5 runs (151 atoms): 21 to 29 s each on one H100.", "the whole cell's rough r²SCAN force constants, by finite differences, in our DFT code, 10 runs (151 atoms): 136 to 198 s each on one H100.", "single points in r²SCAN, HSE06, DD-PBE0, HISS, with the search for lower states, in our DFT code, 5 runs (151 atoms): 35 to 64 s each on one H100."]}